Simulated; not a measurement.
{"formula": "YBi2InO6", "space_group": "P2_1/c", "property": "band gap under pressure", "method": {"name": "r²SCAN, from cells of slightly less and more volume with the shape and atoms relaxed, at 0 K", "program": "dft", "known_error": "In our tests of r²SCAN on nine mostly stiff crystals without moments, the gap's dE/d ln V was on average 1.0 eV from the measured one and its dE/dP 7 meV per GPa, though a soft crystal's error per GPa can be many times that."}, "notes": ["The slopes leave out spin–orbit coupling, which can change them.", "The remaining notes are on the crystal's structure and ground state.", "With spin–orbit coupling a gap in r²SCAN is usually too narrow, so it needn't be nearer the real one than the gap without."], "structure": {"cell": {"a": 5.666, "b": 6.14, "c": 10.007, "beta": 124.36}, "sites": [["Y", "2a", 0, 0, 0], ["Bi", "4e", 0.2351, 0.0351, 0.7475], ["In", "2d", 0.5, 0, 0.5], ["O", "4e", 0.1117, 0.1774, 0.4399], ["O", "4e", 0.2729, 0.6872, 0.4354], ["O", "4e", 0.3957, 0.0491, 0.2554]], "relaxed_in": "r²SCAN", "starting_structure": "a calculated one from the Alexandria database"}, "values": {"gap_slope_with_pressure_meV_per_GPa": 18.2, "gap_slope_with_log_volume_eV": -2.46, "least_direct_gap_slope_with_log_volume_eV": -2.88, "hydrostatic_bulk_modulus_GPa": 135}, "ground_state": {"method": "r²SCAN", "program": "dft", "energy_above_hull_meV_per_atom": 57, "band_gap_eV": 3.35, "band_gap_with_spin_orbit_eV": 2.96, "magnetic_order": "none"}, "notes_on_the_results": {"notes": ["With 2% less and more volume (steps of 0.02 in ln V), and the shape and atoms relaxed, the pressure changes by +2.84 and −2.56 GPa, which is a bulk modulus of 135 GPa. Each 1% of volume changes a by 0.30%, b by 0.30% and c by 0.37%, and the angles too.", "The r²SCAN gap changes by +48 meV when squeezed and by −50 meV when stretched, so dE/d ln V is −2.46 eV and dE/dP is 18.2 meV per GPa.", "The least direct gap changes by +58 meV when squeezed and by −58 meV when stretched, so its dE/d ln V is −2.88 eV and its dE/dP is 21.4 meV per GPa.", "The remaining notes are on the crystal's structure and ground state.", "Without spin–orbit coupling, a wide gap in r²SCAN of an oxide of Bi is typically within about 10% of the measured edge of absorption."]}, "run_times": {"this_property": ["r²SCAN relaxation in a fixed cell, 7 runs (20 atoms, 140 k-points): from 12 s (1 step) to 29 s (5 steps) on 16 vCPUs (AMD EPYC), summing to 2.5 min.", "r²SCAN single point with band energies, 3 runs (20 atoms, 36 k-points, bands at 56 k-points): 9 to 12 s each on 16 vCPUs (AMD EPYC), summing to 32 s.", "Together these used 49 vCPU-minutes."]}}